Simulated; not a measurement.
{"formula": "Ba2ZnAsN", "space_group": "P2_1/m", "property": "Seebeck coefficient against doping and temperature", "of": {"carriers": "holes"}, "method": {"name": "Boltzmann equation at a constant relaxation time, on HSE06's bands with spin–orbit coupling, as our own script fitted them to its levels and r²SCAN's", "program": "The DFT code and BoltzTraP2 26.3.1", "known_error": "In our tests on 16 doped crystals with gaps under 1 eV in r²SCAN, it missed 66 measured coefficients by 20 μV/K in the median, and nine in ten by under 70. Our checks add no k-points between the lines that a note describes, so a value can occasionally be off by several times what they show, above all where many bands cross near an edge, as in a supercell."}, "notes": ["Each mass is that of one parabolic band with as many holes and the same conductivity or Seebeck coefficient.", "While one sign of carrier conducts, the coefficient depends on how the relaxation time changes with energy, and not on its length. The second set of values has scattering in proportion to the density of states, which in doped crystals missed measurements by more, nearly always falling short, and sometimes had the wrong sign.", "The highest power factor is sought among the dopings of 10¹⁷ to 10²¹ per cm³ that give the coefficient the carriers' own sign, and leave the Fermi level within 0.5 eV of the gap.", "Doping only moves the Fermi level in the static crystal's bands, which is crude at 10²¹ per cm³. Phonon drag and polarons are left out, and whether the crystal can be so doped or so heated isn't calculated."], "caution": "Some of these results are doubtful; see the notes after them.", "structure": {"cell": {"a": 7.117, "b": 4.17, "c": 9.127, "beta": 108.38}, "sites": [["Ba", "2e", 0.1846, 0.25, 0.379], ["Ba", "2e", 0.2083, 0.25, 0.9636], ["Zn", "2e", 0.5405, 0.25, 0.7502], ["As", "2e", 0.6603, 0.25, 0.3015], ["N", "2e", 0.8237, 0.25, 0.8279]], "relaxed_in": "r²SCAN+rVV10", "starting_structure": "a calculated one from the Alexandria database"}, "values": {"net_doping_per_cm3": [1e+18, 1e+19, 1e+20, 1e+21], "seebeck_coefficient_microvolt_per_K": {"300 K": [508, 310, 117, 8], "600 K": [569, 371, 174, 24], "900 K": [603, 407, 210, 46]}, "seebeck_coefficient_with_scattering_by_density_of_states_microvolt_per_K": {"300 K": [499, 301, 108, -1], "600 K": [555, 357, 159, -8], "900 K": [585, 388, 189, 0]}, "seebeck_coefficient_by_axis_microvolt_per_K": {"best conducting": {"300 K": [508, 310, 118, 9], "600 K": [570, 372, 175, 23], "900 K": [605, 408, 211, 43]}, "second": {"300 K": [506, 308, 115, -9], "600 K": [563, 365, 167, 23], "900 K": [591, 397, 199, 57]}, "third": {"300 K": [null, null, null, null], "600 K": [null, null, null, null], "900 K": [null, null, null, null]}}, "conductivity_over_relaxation_time_1e18_per_ohm_m_s": {"300 K": [0.087, 0.86, 8.3, 48], "600 K": [0.08, 0.8, 7.7, 46], "900 K": [0.073, 0.72, 7.0, 43]}, "conductivity_over_relaxation_time_by_axis_1e18_per_ohm_m_s": {"best conducting": {"300 K": [0.23, 2.3, 22, 130], "600 K": [0.21, 2.1, 20, 130], "900 K": [0.19, 1.9, 19, 120]}, "second": {"300 K": [0.031, 0.31, 3.0, 10], "600 K": [0.028, 0.28, 2.7, 11], "900 K": [0.025, 0.25, 2.3, 12]}, "third": {"300 K": [null, null, null, null], "600 K": [null, null, null, null], "900 K": [null, null, null, null]}}, "undoped_seebeck_coefficient_microvolt_per_K": {"600 K": 444, "900 K": 280}, "undoped_seebeck_coefficient_with_scattering_by_density_of_states_microvolt_per_K": {"600 K": 843, "900 K": 589}, "undoped_seebeck_coefficient_by_axis_microvolt_per_K": {"best conducting": {"600 K": 796, "900 K": 516}, "second": {"600 K": -560, "900 K": -402}, "third": {"600 K": -456, "900 K": -395}}, "undoped_conductivity_over_relaxation_time_1e18_per_ohm_m_s": {"600 K": 5.2e-05, "900 K": 0.0056}, "undoped_conductivity_over_relaxation_time_by_axis_1e18_per_ohm_m_s": {"best conducting": {"600 K": 0.00011, "900 K": 0.012}, "second": {"600 K": 2.9e-05, "900 K": 0.0031}, "third": {"600 K": 1.2e-05, "900 K": 0.0013}}, "undoped_carriers_of_each_sign_per_cm3": {"600 K": 450000000000000.0, "900 K": 5.3e+16}, "fermi_level_below_the_valence_band_top_eV": {"300 K": [-0.1, -0.04, 0.05, 0.38], "600 K": [-0.24, -0.12, 0.02, 0.36], "900 K": [-0.4, -0.21, -0.02, 0.33]}, "conductivity_mass_in_electron_masses": {"300 K": [0.32, 0.33, 0.34, 0.58], "600 K": [0.35, 0.35, 0.37, 0.61], "900 K": [0.39, 0.39, 0.4, 0.66]}, "seebeck_mass_in_electron_masses": {"300 K": [1.1, 1.1, 0.94, null], "600 K": [0.9, 0.89, 0.83, 0.4], "900 K": [0.79, 0.79, 0.75, 0.51]}, "highest_power_factor_over_relaxation_time_1e10_W_per_m_K2_s": {"300 K": 13, "600 K": 23, "900 K": 32}, "doping_at_that_power_factor_per_cm3": {"300 K": 5e+19, "600 K": 1e+20, "900 K": 1e+20}, "seebeck_coefficient_at_that_power_factor_microvolt_per_K": {"300 K": 170, "600 K": 174, "900 K": 178}, "gap_of_these_bands_eV": 1.31}, "ground_state": {"method": "r²SCAN+rVV10", "program": "dft", "energy_above_hull_meV_per_atom": 0, "magnetic_order": "none"}, "notes_on_the_results": {"notes": ["The bands are r²SCAN's, corrected by a fit to HSE06's own levels at 39 k-points. Near the edges the fit misses a point that is left out of it by about 4 meV, on average.", "The bands have a gap of 1.31 eV, against a gap of 0.90 eV in r²SCAN with spin–orbit coupling.", "Within 0.3 eV of their top, the valence bands have maxima at Γ (one valley).", "The sums count the calculated bands' states within 1.2 eV of the band edges, with BoltzTraP2's limit on the Fermi function's argument (fd._FD_XMAX) set to 60. For the second set, our script finds the mean squared velocity at each energy in bins of 0.005 meV, on up to eight randomly shifted k-meshes.", "BoltzTraP2 interpolated the bands from 2,335 k-points that symmetry leaves distinct, and misses further points near the edges by about 1 meV. The crystal's lattice planes lie up to 8.7 Å apart, so each k-point near a band edge was put on a line of 12 across the zone, at right angles to those planes. As a check, the sums were repeated with lines of half as many, and with a Fourier series that is smoother from one line to the next, each time with other random shifts. That changes the given tables of Seebeck coefficients and conductivities by 5% or less, with a coefficient's size taken as at least 86 μV/K and at most 500. Any that it changes by over 5%, or doesn't give, is null, as is an axis's coefficient wherever its conductivity is. So is any mass or power factor that rests on one, or itself changes by over 10%, or whose best doping isn't settled. The values along an axis are null wherever it conducts under 2% as well as the best, since the fit's errors of a few meV can exceed the bands' own dispersion along it. A Seebeck mass is also null where the coefficient is under 10 μV/K in size.", "The undoped values hang on the gap, and the coefficient above all on the assumption that electrons and holes have the same relaxation time. At 600 and 900 K they hold only for a perfect crystal, since a real one's defects can outnumber so few carriers. At 300 K so few carriers cross the gap that they aren't given.", "The values without an axis are for grains of all orientations side by side. In so low a symmetry the axes are the conductivity's principal ones, which are found anew at each doping and temperature. It can conduct under 5% as well along the third as it does at best, so the coefficient there is of little use, and a few carriers of the other sign can set it.", "The remaining notes are on the crystal's structure and ground state.", "At its size, the gap in r²SCAN+rVV10 is typically 20 to 40% too narrow, by our tests, and can be under half the real one."]}, "run_times": {"this_property": ["r²SCAN single point, 2 runs (10 atoms): 11 s (36 k-points) and 15 s (144 k-points) on 4 vCPUs (AMD EPYC).", "r²SCAN single point with band energies (10 atoms, 96 k-points, bands at 154 k-points): 14 s on 16 vCPUs (AMD EPYC).", "r²SCAN single point with band energies (10 atoms, 96 k-points, bands at 36 k-points): 15 s on 4 vCPUs (AMD EPYC).", "r²SCAN+SOC single point with band energies, 9 runs (10 atoms, 72 k-points): from 12 s (bands at 8 k-points) to 45 s (bands at 129 k-points) on 16 vCPUs (AMD EPYC), summing to 4.6 min.", "Gaussian-process model of a hybrid's correction to the bands, 3 runs: 2 to 3 s each on 4 vCPUs (AMD EPYC), summing to 8 s.", "HSE06+SOC single point with band energies, 2 runs (10 atoms, 18 k-points, light settings): 77 s (bands at 13 k-points) and 1.7 min (bands at 18 k-points) on 16 vCPUs (AMD EPYC).", "r²SCAN+SOC single point with band energies, 12 runs (10 atoms, 72 k-points): from 37 s (bands at 138 k-points) to 6.8 min (bands at 137 k-points) on 16 vCPUs (Intel Xeon), summing to 30 min.", "BoltzTraP2, band interpolation and Boltzmann transport (10 atoms, 10 bands, 2,335 irreducible k-points): 2.2 min on 16 vCPUs (AMD EPYC).", "BoltzTraP2, band interpolation and Boltzmann transport, 2 runs (10 atoms, 10 bands): 59 s (2,335 irreducible k-points) and 96 s (2,035 irreducible k-points) on 4 vCPUs (AMD EPYC).", "BoltzTraP2, band interpolation and search for valleys (10 atoms, 10 bands, 695 irreducible k-points): 16 s on 4 vCPUs (AMD EPYC).", "Together these used 11 vCPU-hours."]}}